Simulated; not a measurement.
{"formula": "KSmSe2", "space_group": "R-3m", "property": "electric field gradients and quadrupole couplings", "method": {"name": "r²SCAN+rVV10", "program": "our DFT code", "known_error": "In our tests on 74 crystals, 83 quadrupole couplings of various elements lay typically 10% from the measured ones, and within 25% four times in five, though small ones can be far off."}, "notes": ["The gradients are for atoms at rest. Vzz is the tensor's principal value of largest size. A coupling is the size of eQVzz/h, for the isotope's tabulated quadrupole moment Q (Stone, IAEA, INDC(NDS)-0833, 2021).", "Any hyperfine field from the 4f moments of Sm is left out.", "The remaining notes are on the crystal's structure and ground state.", "Sm is calculated as trivalent, with its 4f electrons held in the core, so their moment and levels are left out. Its PAW file is pslibrary's, regenerated with an added f projector that was set by agreement with VASP.", "Sm's empty 4f level may really lie below the conduction band, and narrow the gap.", "The gap in r²SCAN+rVV10 is usually too narrow, unless a real 4f level lies inside it."], "structure": {"cell": {"a": 4.254, "c": 22.691}, "sites": [["K", "3a", 0, 0, 0], ["Sm", "3b", 0, 0, 0.5], ["Se", "6c", 0, 0, 0.2373]], "relaxed_in": "r²SCAN+rVV10", "starting_structure": "a calculated one from the Materials Project"}, "values": {"sites": {"K": {"Vzz_1e21_V_per_m2": -1.22, "asymmetry": 0.0, "Vzz_axis": "along c", "isotope": "39K", "quadrupole_coupling_size_MHz": 1.78, "highest_NQR_line_MHz": 0.89}, "Sm": {"Vzz_1e21_V_per_m2": null}, "Se": {"Vzz_1e21_V_per_m2": 0.091, "asymmetry": 0.0}}}, "ground_state": {"method": "r²SCAN+rVV10", "program": "our DFT code", "energy_above_hull_meV_per_atom": 0, "magnetic_order_without_4f_moments": "none"}, "notes_on_the_results": {"notes": ["In 10²¹ V/m², Vzz comes out as +2.31 (asymmetry 0.00) at Sm. That isn't given as a value, since the 4f electrons are frozen as a round shell, which leaves out their own gradient."]}, "run_times": {"this_property": ["Our DFT code, r²SCAN+rVV10 single point with electric field gradients (4 atoms, 392 k-points): 8 s on 4 vCPUs (AMD EPYC)."]}}